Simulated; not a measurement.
{"formula": "TbNiIn2", "space_group": "Cmcm", "property": "plasma frequency and Fermi velocity", "method": {"name": "r²SCAN", "program": "Our DFT code and BoltzTraP2 26.3.1", "known_error": "In our tests on 28 metals, its plasma frequencies missed the measured ones by 13% in the median and were mostly too high, most of all in the magnets Fe and FeSn, at 1.7 and 2.6 times the measured."}, "notes": ["BoltzTraP2 interpolated the bands from 1475 irreducible k-points. The sums over the Fermi surface are at 300 K, without spin–orbit coupling. The plasma frequency is Drude's, unscreened. All electrons are taken to have one mean free path λ, which isn't calculated. Correlations that make electrons heavier are left out.", "The remaining notes are on the crystal's structure and ground state.", "Tb is calculated as trivalent, with its 4f electrons held in the core, so their moment and levels are left out. Its PAW file is pslibrary's, regenerated with an added f projector that was set by agreement with VASP."], "structure": {"cell": {"a": 4.318, "b": 10.453, "c": 7.305}, "sites": [["Tb", "4c", 0, 0.0677, 0.25], ["Ni", "4c", 0, 0.7874, 0.25], ["In", "8f", 0, 0.3555, 0.0497]], "relaxed_in": "r²SCAN", "starting_structure": "a calculated one from the Materials Project"}, "values": {"plasma_frequency_eV": 3.66, "rms_fermi_velocity_1e5_m_per_s": 4.95, "resistivity_times_mean_free_path_1e-16_ohm_m2": 19.4, "lowest_plasma_frequency_eV": 3.09, "highest_plasma_frequency_eV": 4.31, "resistivity_times_mean_free_path_along_best_axis_1e-16_ohm_m2": 14.3, "resistivity_times_mean_free_path_along_worst_axis_1e-16_ohm_m2": 25.1}, "ground_state": {"method": "r²SCAN", "program": "our DFT code", "energy_above_hull_meV_per_atom": 0, "magnetic_order_without_4f_moments": "none"}, "notes_on_the_results": {"notes": ["The plasma frequency is 4.31 eV along a, 3.47 along b and 3.09 along c, with a root mean square of 3.66. On their own k-mesh, these sums have 0.43 states per eV and atom at the Fermi level.", "The resistivity times λ is 14.3 × 10⁻¹⁶ Ω m² along a, 22.3 along b and 25.1 along c, with a harmonic mean of 19.4."]}, "run_times": {"this_property": ["Our DFT code, r²SCAN single point with band energies (8 atoms, 300 k-points, bands at 102 k-points): 21 s on 4 vCPUs (AMD EPYC).", "Our DFT code, r²SCAN single point with band energies, 6 runs (8 atoms, 300 k-points): from 10 s (bands at 228 k-points) to 31 s (bands at 1,475 k-points) on 16 vCPUs (AMD EPYC), summing to 99 s.", "BoltzTraP2, band interpolation and Boltzmann transport, 4 runs (8 atoms, 5 bands): from 4 s (102 irreducible k-points) to 15 s (1,475 irreducible k-points) on 4 vCPUs (AMD EPYC), summing to 29 s.", "Together these used 30 vCPU-minutes."]}}